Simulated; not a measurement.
{"formula": "ZrO2", "space_group": "Fm-3m", "property": "refractive index and optical absorption", "method": {"name": "r²SCAN by independent particles, moved to HSE06's gap, without excitons, local fields, phonons or spin–orbit coupling", "program": "dft", "known_error": "In our tests on 54 crystals with direct gaps over 1.2 eV, it missed the refractive index measured below the gap by 3% on average, while Abbe numbers were about a quarter too high, and absorption near the edge was often only half the measured."}, "notes": ["The remaining notes are on the crystal's structure and ground state.", "A real form can lie above another if it is made at high pressure or temperature. DFT can also misrank two forms, as r²SCAN puts rutile above anatase, and hcp Co above bcc.", "The gap in r²SCAN is typically 20 to 30% too narrow, by our tests."], "values": {"refractive_index_at_long_wavelengths": 2.2, "electronic_permittivity": 4.84, "refractive_index_at_589_nm": 2.25, "abbe_number": 38, "onset_of_direct_absorption_at_1_per_μm_eV": 5.5, "onset_above_band_gap_eV": 0.52, "onset_of_direct_absorption_at_10_per_μm_eV": 5.57, "direct_absorption_at_589_nm_per_μm": 0, "efficiency_of_an_ideal_solar_cell_0.5_μm_thick_by_direct_absorption_percent": 0.0}, "measured": ["Measured: electronic permittivity 4.8 (cubic).", "Measured: refractive index 2.15 (cubic, gemstone cubic zirconia).", "Measured: refractive index 2.17 (cubic).", "Measured: refractive index 2.16 (cubic, single crystal, at 589 nm, synthetic cubic zirconia gem)."], "structure": {"cell": {"a": 5.089}, "sites": [["Zr", "4a", 0, 0, 0], ["O", "8c", 0.25, 0.25, 0.25]], "relaxed_in": "r²SCAN", "starting_structure": "a measured one from the Crystallography Open Database"}, "ground_state": {"method": "r²SCAN", "program": "dft", "energy_above_hull_meV_per_atom": 56, "magnetic_order": "none"}, "notes_on_the_results": {"notes": ["Every transition is moved up by 1.09 eV, which makes the least direct gap 5.38 eV, as in HSE06. The band gap in HSE06 is 4.98 eV, and without phonons nothing is absorbed between the two.", "The transition across r²SCAN's least direct gap, at X, is forbidden or nearly so: its Kane energy 2|p|²/m is under 0.01 eV. The first transition at that point whose mean Kane energy is 1 eV or more lies 2.09 eV higher.", "Up to 12 eV, the mean ε₂, smoothed, has a peak of 11 at 10.2 eV.", "The onsets share the error of HSE06's gap. In our tests on crystals other than halides to which it gave 4 to 6 eV, HSE06 missed 14 measured band gaps by 0.4 eV on average, nearly always too narrow, and 28 edges of absorption by as much, either way.", "The remaining notes are on the crystal's structure and ground state.", "The crystal lies 56 meV per atom above another structure of this formula, a measured one (COD 2300296) in space group P2_1/c."]}, "run_times": {"this_property": ["HSE06 single point with band energies (3 atoms, 6×6×6 k-mesh, bands at 2 k-points): 6 s on 16 vCPUs (Intel Xeon).", "r²SCAN single point with independent-particle optics, 2 runs (3 atoms, 8×8×8 k-mesh): 3 s (1 k-point for the optics, 11 empty bands) and 8 s (14 empty bands) on 4 vCPUs (Intel Xeon).", "Together these used 2.3 vCPU-minutes."]}}